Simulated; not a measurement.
{"formula": "C22H19NOSe", "space_group": "P1", "property": "Bader charges", "method": {"name": "r²SCAN+rVV10, with Bader's analysis of the density", "program": "our DFT code", "known_error": "In our tests on over 100 crystals, our DFT code's and VASP's mean charges of an element differed by 0.01 e in the median, and by about 0.3 e at most, in perchlorates, where our DFT code's match a calculation with all the electrons."}, "notes": ["Sites are numbered by element in the order of the structure's list, and are given only where an element's atoms differ by 0.05 e or more.", "A Bader charge is not an oxidation state: in a salt it's usually smaller, and in an alloy it also counts how the atoms share the space.", "Our own script averages the atoms' charges, and gives any maximum of the density on a bond between two like atoms of a non-metal or metalloid to those atoms.", "The remaining notes are on the crystal's structure and ground state.", "In a crystal of molecules, the gap in r²SCAN+rVV10 was typically 35 to 45% narrower than by G₀W₀ in our tests."], "structure": {"cell": {"a": 6.851, "b": 7.743, "c": 9.128, "alpha": 103.86, "beta": 106.55, "gamma": 99.33}, "sites": [["C", "1a", 0, 0, 0], ["C", "1a", 0.0021, 0.4181, 0.6005], ["C", "1a", 0.0608, 0.1619, 0.967], ["C", "1a", 0.1889, 0.5027, 0.8903], ["C", "1a", 0.3911, 0.5339, 0.7131], ["C", "1a", 0.4117, 0.2079, 0.6098], ["C", "1a", 0.4197, 0.3818, 0.5895], ["C", "1a", 0.4424, 0.0681, 0.498], ["C", "1a", 0.4559, 0.4124, 0.4542], ["C", "1a", 0.4818, 0.1005, 0.3642], ["C", "1a", 0.4878, 0.2726, 0.3424], ["C", "1a", 0.6756, 0.0763, 0.012], ["C", "1a", 0.7377, 0.2403, 0.9826], ["C", "1a", 0.8062, 0.956, 0.0205], ["C", "1a", 0.9002, 0.8706, 0.5487], ["C", "1a", 0.9158, 0.8588, 0.398], ["C", "1a", 0.9283, 0.728, 0.6139], ["C", "1a", 0.9301, 0.2833, 0.9581], ["C", "1a", 0.9602, 0.7043, 0.3131], ["C", "1a", 0.9715, 0.5721, 0.5286], ["C", "1a", 0.9881, 0.5613, 0.3784], ["C", "1a", 0.9828, 0.4534, 0.9165], ["H", "1a", 0.0234, 0.4411, 0.3121], ["H", "1a", 0.0202, 0.3024, 0.5143], ["H", "1a", 0.1014, 0.9062, 0.0086], ["H", "1a", 0.2109, 0.1962, 0.9499], ["H", "1a", 0.3787, 0.1812, 0.7128], ["H", "1a", 0.389, 0.6566, 0.6737], ["H", "1a", 0.4337, 0.933, 0.5139], ["H", "1a", 0.4596, 0.546, 0.4355], ["H", "1a", 0.5045, -0.0095, 0.2767], ["H", "1a", 0.5171, 0.3003, 0.2386], ["H", "1a", 0.5189, 0.5699, 0.8271], ["H", "1a", 0.525, 0.0399, 0.0282], ["H", "1a", 0.6409, 0.3382, 0.9786], ["H", "1a", 0.7555, 0.8272, 0.0419], ["H", "1a", 0.8651, 0.9907, 0.6154], ["H", "1a", 0.8682, 0.3704, 0.6351], ["H", "1a", 0.8953, 0.9703, 0.3471], ["H", "1a", 0.9138, 0.7353, 0.7303], ["H", "1a", 0.9749, 0.695, 0.1966], ["O", "1a", 0.8675, 0.5588, 0.9056], ["N", "1a", 0.1942, 0.4799, 0.7436], ["Se", "1a", 0.404, 0.6048, 0.0805]], "relaxed_in": "r²SCAN+rVV10", "starting_structure": "a measured one from the Crystallography Open Database"}, "values": {"mean_charges_e": {"C": 0.06, "H": 0.06, "O": -1.18, "N": -1.24, "Se": -0.06}, "charges_of_unlike_sites_e": {"C1": -0.02, "C2": 0.32, "C3": -0.04, "C4": 0.38, "C5": 0.31, "C6": -0.05, "C7": -0.03, "C8": -0.03, "C9": -0.04, "C10": -0.05, "C11": -0.04, "C12": -0.04, "C13": -0.04, "C14": -0.04, "C15": -0.05, "C16": -0.04, "C17": -0.05, "C18": -0.04, "C19": -0.04, "C20": -0.03, "C21": -0.04, "C22": 1.02, "H1": 0.06, "H2": 0.06, "H3": 0.07, "H4": 0.05, "H5": 0.04, "H6": 0.05, "H7": 0.05, "H8": 0.06, "H9": 0.05, "H10": 0.05, "H11": 0.12, "H12": 0.04, "H13": 0.09, "H14": 0.09, "H15": 0.04, "H16": 0.07, "H17": 0.04, "H18": 0.08, "H19": 0.07}, "mean_basin_volumes_Å3": {"C": 10.8, "H": 6.6, "O": 15.8, "N": 10.9, "Se": 36.8}}, "ground_state": {"method": "r²SCAN+rVV10", "program": "our DFT code", "energy_above_hull_meV_per_atom": 190, "magnetic_order": "none"}, "notes_on_the_results": {"notes": ["The basins leave out 2% of the cell, where the density is under 0.001 electrons per bohr³."]}, "run_times": {"this_property": ["Our DFT code, r²SCAN+rVV10 single point with Bader charges (44 atoms, 112 k-points): 37 s on 16 vCPUs (AMD EPYC)."]}}